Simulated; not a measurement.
{"formula": "Tl2Mg(SO4)2·6H2O", "space_group": "P2_1/c", "property": "refractive index and optical absorption", "method": {"name": "r²SCAN with spin–orbit coupling, by independent particles, with the shift that would give HSE06's gap without the coupling, and without excitons, local fields or phonons", "program": "dft", "known_error": "In our tests it missed 15 measured gaps of compounds of Tl, Pb or Bi by 0.4 eV on average, mostly too low, and eight refractive indices were 4% too high."}, "notes": ["Each transition is smeared by 0.1 eV, which limits how well an onset is placed.", "The remaining notes are on the crystal's structure and ground state.", "The gap in r²SCAN is typically 20 to 30% too narrow, by our tests.", "With spin–orbit coupling a gap in r²SCAN is usually too narrow, so it needn't be nearer the real one than the gap without."], "caution": "The crystal's structure or ground state is in some doubt; see the notes after the results.", "structure": {"cell": {"a": 6.206, "b": 12.352, "c": 9.184, "beta": 105.94}, "sites": [["Tl", "4e", 0.3475, 0.1498, 0.6313], ["Mg", "2a", 0, 0, 0], ["H", "4e", 0.007, 0.6888, 0.6458], ["H", "4e", 0.0716, 0.5985, 0.7701], ["H", "4e", 0.0906, 0.1249, 0.2469], ["H", "4e", 0.3215, 0.0913, 0.2182], ["H", "4e", 0.3273, 0.6441, 0.5242], ["H", "4e", 0.3426, 0.5596, 0.4018], ["S", "4e", 0.2676, 0.6346, 0.0927], ["O", "4e", 0.021, 0.1129, 0.8336], ["O", "4e", 0.0544, 0.6738, 0.1189], ["O", "4e", 0.1637, 0.1076, 0.1682], ["O", "4e", 0.2219, 0.5695, 0.9525], ["O", "4e", 0.2968, 0.5681, 0.4949], ["O", "4e", 0.389, 0.5652, 0.222], ["O", "4e", 0.4126, 0.7283, 0.0831]], "relaxed_in": "r²SCAN", "starting_structure": "a calculated one from the Materials Project"}, "values": {"refractive_index_at_long_wavelengths": 1.63, "electronic_permittivity": 2.65, "refractive_index_at_589_nm": 1.65, "refractive_index_at_589_nm_by_polarisation": {"at 49° from c": 1.64, "along b": 1.65, "at 33° from a": 1.65}, "birefringence_at_long_wavelengths": 0.012, "birefringence_at_589_nm": 0.012, "abbe_number": 45, "onset_of_direct_absorption_at_1_per_μm_eV": 5.9, "onset_above_band_gap_eV": 0.12, "onset_of_direct_absorption_at_10_per_μm_eV": 6.08, "direct_absorption_at_589_nm_per_μm": 0, "efficiency_of_an_ideal_solar_cell_0.5_μm_thick_by_direct_absorption_percent": 0.0}, "measured": ["Measured: refractive index 1.5949 (at 589 nm, greatest principal value).", "Measured: refractive index 1.59 (at 589 nm, greatest principal value).", "Measured: refractive index 1.5884 (at 589 nm, middle principal value).", "Measured: size of the birefringence 0.0244 (monoclinic Tutton's salt, single crystal, at 589 nm)."], "ground_state": {"method": "r²SCAN", "program": "dft", "energy_above_hull_meV_per_atom": 0, "magnetic_order": "none"}, "notes_on_the_results": {"notes": ["Every transition is moved up by 0.95 eV, which without the coupling would make the least direct gap 6.13 eV, as in HSE06. The coupling narrows r²SCAN's least direct gap by 0.32 eV, to 4.87 eV, which the shift makes 5.82 eV. It narrows r²SCAN's band gap by 0.32 eV, and the same change turns the 6.11 eV in HSE06 into 5.79 eV.", "The polarisations' onsets lie close together: their spread, from where one reaches 1 per μm to where all do, is 0.07 eV.", "Up to 13 eV, the mean ε₂, smoothed by 0.1 eV, has 5 peaks, of which the lowest in energy and the most prominent are 1.8 at 6.3 eV, 2.0 at 7.2 eV, 2.8 at 8.2 eV and 2.4 at 11.2 eV.", "Without the coupling, by the same functional and shift, absorption would reach 1 per μm at 6.28 eV, which is 0.17 eV above its band gap of 6.11 eV; the spread between polarisations would be 0.24 eV; the index at 589 nm would be 1.64; the Abbe number would be 48.6; a film's efficiency would be 0.0%.", "The remaining notes are on the crystal's structure and ground state.", "The ground state's band edges weren't searched for again with spin–orbit coupling, so its gap with that may be too wide."]}, "run_times": {"this_property": ["r²SCAN single point (62 atoms, 60 k-points): 14 s on 16 vCPUs (AMD EPYC).", "HSE06 single point with band energies (62 atoms, 12 k-points, bands at 8 k-points): 37 s on 32 vCPUs (AMD EPYC).", "r²SCAN+SOC single point with band energies (62 atoms, 12 k-points, with a search for the band edges over many further k-points): 26 s on 16 vCPUs (AMD EPYC).", "r²SCAN+SOC single point with independent-particle optics (62 atoms, 45 k-points, 360-point k-mesh for the optics, 604 bands): 22 min on 16 vCPUs (AMD EPYC).", "r²SCAN single point with independent-particle optics, 2 runs (62 atoms, 302 bands): 73 s (36 k-points, 18-point k-mesh for the optics, k·p interpolation between the k-points) and 2.6 min (45 k-points, 360-point k-mesh for the optics) on 16 vCPUs (AMD EPYC).", "Together these used 7.5 vCPU-hours."]}}